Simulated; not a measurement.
{"formula": "Ba2Cu2Cd2S5", "space_group": "C2/m", "property": "lattice thermal conductivity", "of": {"temperature_K": 600}, "method": {"name": "the phonons' Boltzmann equation with three-phonon, four-phonon and isotope scattering, and wave-like tunnelling between branches, on forces from r²SCAN", "program": "The DFT code, phono3py 4.13 and FourPhonon 1.3, with our own scripts for the force constants", "known_error": "In our tests near 300 K, some in PBEsol, crystals that were too anharmonic for this method or had imaginary modes came out at 0.3 to 4 times the measured value."}, "notes": ["The crystal is taken as perfectly ordered, and any mixing of its elements on one kind of site, as in a solid solution, would usually lower the conductivity, and greatly if their masses differ widely.", "Wavevectors q are in the reciprocal axes of the conventional cell.", "The remaining notes are on the crystal's structure and ground state.", "r²SCAN puts Cu's and Ag's filled d levels too high, so such a compound's gap is typically 0.6 to 1.1 eV too narrow, and can close."], "caution": "Some of these results are doubtful; see the notes after them.", "structure": {"cell": {"a": 14.717, "b": 4.102, "c": 9.204, "beta": 113.58}, "sites": [["Ba", "4i", 0.3298, 0, 0.8038], ["Cu", "4i", 0.3759, 0, 0.4533], ["Cd", "4i", 0.0503, 0, 0.7572], ["S", "2a", 0, 0, 0], ["S", "4i", 0.1285, 0, 0.4409], ["S", "4i", 0.3369, 0, 0.1852]], "relaxed_in": "r²SCAN", "starting_structure": "a calculated one from the Open Quantum Materials Database"}, "values": {"conductivity_W_per_m_K": null}, "ground_state": {"method": "r²SCAN", "program": "dft", "energy_above_hull_meV_per_atom": 9, "magnetic_order": "none"}, "notes_on_the_results": {"notes": ["The conductivity isn't settled, since in displacements as large as thermal motion's at 600 K the cubic forces are 35.8% of the harmonic ones, and we trust force constants of the lattice at rest only up to 30%. The fitted force constants give no imaginary phonon.", "Its phonons' widths are on average 8.6% of their frequencies, where we trust this perturbation theory only up to 8%. The solution itself came to 0.81 W/(m K), as a mean over directions. That and the figures below may be far off, and count as no values. In our tests, crystals that were too anharmonic mostly came out at 0.4 to 0.9 times their measured conductivities, but CuI at 4 times. The force constants were fitted to the forces in 128 randomly displaced supercells, with Born charges found by perturbation theory with r²SCAN.", "By direction, the solution came to 0.59 W/(m K) along a, 1.29 along b and 0.54 along c.", "The heat capacity is 1.76 MJ/(m³ K). In displacements as large as classical thermal motion's, the cubic forces are 36% of the harmonic ones. The strongest bonds set that figure, which says little of a loosely held atom. Over all the modes, most of which carry little heat, the phonons' widths are on average 8.6% of their frequencies. Four-phonon collisions make 23% of the scattering of those that carry the heat.", "Half of the heat is carried by phonons below 40 cm⁻¹, and nine tenths below 94, in a spectrum that reaches 308 and whose widest gap runs from 130 to 154. Half is carried by free paths of over 6.8 nm, in modes that hold 1.1% of the heat capacity. Half is carried by phonons that are faster than 1.8 km/s, and half by those that live longer than 3.3 ps. These medians follow whichever modes still carry the heat, so more scattering can raise them. Those figures are of the mean over directions. In the worst one, half of the heat is carried by modes that hold 0.43% of the heat capacity, and the carriers' velocities have a median component that way of 1.2 km/s, and their lifetimes a median of 4.5 ps. In the best, those are 1.3%, 1.5 km/s and 2.6 ps.", "By frequency, in steps of 20 cm⁻¹ from zero, the shares of the heat are 18, 32, 21, 15, 6 and 3%, with 5% above 120. By branch, counted from the lowest at each wavevector, the first 6 carry 17, 24, 18, 5, 8 and 5%, and the other 27 together 23%.", "These are the 8 modes with the largest shares of the heat on this mesh of 1,050 wavevectors, each with its number of equivalent wavevectors, its frequency, speed and lifetime, and their joint share: branch 3 at q = (0, 1/15, 0), ×2, 26 cm⁻¹, 4.6 km/s, 17 ps, 3.6%; branch 3 at q = (1/5, 1/15, 0), ×4, 32 cm⁻¹, 4.0 km/s, 7.1 ps, 1.9%; branch 3 at q = (1/5, 1/15, −1/7), ×4, 32 cm⁻¹, 4.1 km/s, 6.6 ps, 1.8%; branch 3 at q = (1/5, 0, 0), ×2, 18 cm⁻¹, 3.6 km/s, 15 ps, 1.7%; branch 3 at q = (0, 1/15, 1/7), ×4, 31 cm⁻¹, 3.9 km/s, 6.4 ps, 1.6%; branch 2 at q = (0, 1/15, 0), ×2, 13 cm⁻¹, 2.5 km/s, 23 ps, 1.4%; branch 2 at q = (1/5, 0, 0), ×2, 12 cm⁻¹, 2.3 km/s, 31 ps, 1.4%; branch 1 at q = (1/5, 1/15, −1/7), ×4, 16 cm⁻¹, 2.1 km/s, 19 ps, 1.3%. The modes nearest Γ also stand for the longer waves that the mesh misses, so their shares, and those of the lowest frequencies, depend on the mesh. The four-phonon rates are sampled at random, so the lifetime and share of a mode that is scattered mostly that way can be far off.", "It would be 28% higher without four-phonon scattering, the same with one isotope of each element, and 2% lower by relaxation times, which treat every collision as resisting the flow. Tunnelling between modes gives 24% of it, or 0.19 W/(m K), which is left out of the shares of the heat above. Our own correction for the longest sound waves, which phono3py's mesh samples poorly, gives 9% of the conductivity. In grains of 100 nm, whose walls scatter every phonon, it is 0.72 W/(m K), or 89% as much. That includes 0.19 W/(m K) of tunnelling, which was calculated again with the walls' scattering added to the modes' widths. Of the heat in those grains, tunnelling aside, half is carried below 46 cm⁻¹ and nine tenths below 99, and the lowest three branches carry 54%. With tunnelling, the conductivity within such a grain is 0.51 W/(m K) along a, 1.16 along b and 0.50 along c. Tunnelling isn't calculated again for the mean values without four-phonon scattering and with one isotope of each element, but is held at 0.19 W/(m K).", "By the fitted force constants, the lowest optical mode at Γ is 42 cm⁻¹, with 33% of its kinetic energy on Ba, 33% on Cu, 20% on Cd and 14% on S; and the lowest mode of the waves that double the cell, at q = (0, 0, 1/2), is 32 cm⁻¹, moving the atoms mostly along a, with 41% of its kinetic energy on Ba, 40% on Cd and 17% on S. Under 40 cm⁻¹ the fit can be off by tens of cm⁻¹, and can hide a weak instability. A mode can be low because its atoms are heavy, so these shares needn't show which atom is held most loosely.", "At 600 K its phonons are strongly damped. Heat then also shifts their frequencies, which is left out, and can change the value by a third or more.", "A separate calculation of its harmonic spectrum, by frozen waves, found no imaginary mode at its own wavevectors."]}, "run_times": {"this_property": ["Drawing of randomly displaced supercells: 1 s on 4 vCPUs (AMD EPYC).", "r²SCAN single point, 110 runs: from 8 s (33 atoms, 12 k-points) to 32 s (55 atoms, 18 k-points) on 16 vCPUs (AMD EPYC), summing to 25 min.", "r²SCAN single point, 22 runs (33 atoms): from 19 s (8 k-points) to 30 s (2×2×2 k-mesh) on 4 vCPUs (AMD EPYC), summing to 8.8 min.", "r²SCAN DFPT permittivity and Born charges with their ground state (11 atoms, 108 k-points, further k-points of its own for the field's response): 46 s on 16 vCPUs (AMD EPYC).", "phono3py and FourPhonon, phonon Boltzmann transport with three-phonon scattering and randomly sampled four-phonon processes, after a fit of force constants to given forces (11 atoms, 1,050 three-phonon q-points): 6.2 min on 16 vCPUs (AMD EPYC).", "Together these used 9.2 vCPU-hours."]}}